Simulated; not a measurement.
{"formula": "KBO2", "space_group": "R-3c", "property": "infrared spectrum", "method": {"name": "r²SCAN, from the harmonic vibrations at Γ and the Born charges", "program": "dft", "known_error": "In our tests of r²SCAN on 200 measured infrared and Raman lines of 41 crystals, half of the frequencies were within 1.6% and nine in ten within 7%, soft ones worst, but no intensity was compared with a measurement."}, "notes": ["By symmetry, the optical modes are 4A1g + 12Eg, seen in Raman spectra alone; 7A2u + 11Eu, seen in infrared spectra alone; and 4A1u + 8A2g, seen in neither.", "Only a few kinds of bond are examined in naming a mode's motion, so it may also stretch others.", "The lines are at their harmonic, transverse frequencies. Stability away from Γ wasn't calculated. Intensities are areas, averaged over directions and for a mole of the formula as it's written. A relative one has the largest as 100, and is null where symmetry forbids the line. Brackets give the direction of the field that is absorbed. Only the main shares of the kinetic energy are given.", "The remaining notes are on the crystal's structure and ground state.", "The gap in r²SCAN is typically 20 to 30% too narrow, by our tests."], "caution": "Some of these results are doubtful; see the notes after them.", "values": {"infrared_active_lines": 18, "strongest_line_cm-1": 1427, "its_intensity_km_per_mol": 1061, "total_intensity_km_per_mol": 2362, "highest_polar_longitudinal_frequency_cm-1": 1513, "lines": [{"frequency_cm-1": 58, "symmetry": "A2g", "relative_intensity": null, "raman_active": false, "kinetic_energy": "O 54%, K 24%, B 21%", "motion": "shifts B₃O₆ groups"}, {"frequency_cm-1": 86, "symmetry": "A2u (∥ c)", "relative_intensity": 0, "raman_active": false, "kinetic_energy": "K 55%, O 38%"}, {"frequency_cm-1": 99, "symmetry": "Eg", "relative_intensity": null, "raman_active": true, "kinetic_energy": "K 57%, O 34%"}, {"frequency_cm-1": 107, "symmetry": "Eg", "relative_intensity": null, "raman_active": true, "kinetic_energy": "K 68%, O 28%"}, {"frequency_cm-1": 111, "symmetry": "Eu (⊥ c)", "relative_intensity": 0, "raman_active": false, "kinetic_energy": "K 93%"}, {"frequency_cm-1": 115, "symmetry": "A2g", "relative_intensity": null, "raman_active": false, "kinetic_energy": "K 72%, O 24%"}, {"frequency_cm-1": 119, "symmetry": "A1g", "relative_intensity": null, "raman_active": true, "kinetic_energy": "K 100%"}, {"frequency_cm-1": 124, "symmetry": "Eg", "relative_intensity": null, "raman_active": true, "kinetic_energy": "O 66%, K 22%"}, {"frequency_cm-1": 129, "symmetry": "Eu (⊥ c)", "relative_intensity": 0, "raman_active": false, "kinetic_energy": "O 89%", "motion": "bends B₃O₆ groups"}, {"frequency_cm-1": 133, "symmetry": "Eu (⊥ c)", "relative_intensity": 3, "raman_active": false, "kinetic_energy": "K 85%"}, {"frequency_cm-1": 139, "symmetry": "A2u (∥ c)", "relative_intensity": 2, "raman_active": false, "kinetic_energy": "O 60%, K 26%"}, {"frequency_cm-1": 156, "symmetry": "Eg", "relative_intensity": null, "raman_active": true, "kinetic_energy": "K 74%, O 21%"}, {"frequency_cm-1": 157, "symmetry": "A2g", "relative_intensity": null, "raman_active": false, "kinetic_energy": "O 52%, K 38%"}, {"frequency_cm-1": 165, "symmetry": "A1u", "relative_intensity": null, "raman_active": false, "kinetic_energy": "K 100%"}, {"frequency_cm-1": 169, "symmetry": "A2u (∥ c)", "relative_intensity": 0, "raman_active": false, "kinetic_energy": "K 61%, O 34%"}, {"frequency_cm-1": 173, "symmetry": "A2g", "relative_intensity": null, "raman_active": false, "kinetic_energy": "K 59%, O 35%"}, {"frequency_cm-1": 184, "symmetry": "Eg", "relative_intensity": null, "raman_active": true, "kinetic_energy": "O 63%, K 31%"}, {"frequency_cm-1": 186, "symmetry": "A2g", "relative_intensity": null, "raman_active": false, "kinetic_energy": "O 93%", "motion": "bends B₃O₆ groups"}, {"frequency_cm-1": 191, "symmetry": "Eu (⊥ c)", "relative_intensity": 2, "raman_active": false, "kinetic_energy": "O 74%, K 17%", "motion": "turns B₃O₆ groups"}, {"frequency_cm-1": 196, "symmetry": "A2u (∥ c)", "relative_intensity": 5, "raman_active": false, "kinetic_energy": "O 90%", "motion": "bends B₃O₆ groups"}, {"frequency_cm-1": 200, "symmetry": "Eg", "relative_intensity": null, "raman_active": true, "kinetic_energy": "O 50%, K 48%"}, {"frequency_cm-1": 202, "symmetry": "Eu (⊥ c)", "relative_intensity": 8, "raman_active": false, "kinetic_energy": "K 52%, O 42%"}, {"frequency_cm-1": 376, "symmetry": "Eu (⊥ c)", "relative_intensity": 2, "raman_active": false, "kinetic_energy": "O 97%", "motion": "bends B₃O₆ groups"}, {"frequency_cm-1": 387, "symmetry": "Eg", "relative_intensity": null, "raman_active": true, "kinetic_energy": "O 97%", "motion": "bends B₃O₆ groups"}, {"frequency_cm-1": 470, "symmetry": "Eg", "relative_intensity": null, "raman_active": true, "kinetic_energy": "O 80%, B 20%", "motion": "bends B₃O₆ groups"}, {"frequency_cm-1": 472, "symmetry": "Eu (⊥ c)", "relative_intensity": 0, "raman_active": false, "kinetic_energy": "O 79%, B 21%", "motion": "bends B₃O₆ groups"}, {"frequency_cm-1": 607, "symmetry": "A2g", "relative_intensity": null, "raman_active": false, "kinetic_energy": "O 64%, B 36%", "motion": "bends B₃O₆ groups"}, {"frequency_cm-1": 607, "symmetry": "A2u (∥ c)", "relative_intensity": 0, "raman_active": false, "kinetic_energy": "O 63%, B 37%", "motion": "bends B₃O₆ groups"}, {"frequency_cm-1": 609, "symmetry": "A1g", "relative_intensity": null, "raman_active": true, "kinetic_energy": "O 73%, B 27%"}, {"frequency_cm-1": 610, "symmetry": "A1u", "relative_intensity": null, "raman_active": false, "kinetic_energy": "O 73%, B 27%"}, {"frequency_cm-1": 698, "symmetry": "Eg", "relative_intensity": null, "raman_active": true, "kinetic_energy": "B 86%", "motion": "bends B₃O₆ groups"}, {"frequency_cm-1": 716, "symmetry": "Eu (⊥ c)", "relative_intensity": 0, "raman_active": false, "kinetic_energy": "B 84%, O 16%", "motion": "bends B₃O₆ groups"}, {"frequency_cm-1": 720, "symmetry": "A2u (∥ c)", "relative_intensity": 8, "raman_active": false, "kinetic_energy": "B 73%, O 27%", "motion": "bends B₃O₆ groups"}, {"frequency_cm-1": 756, "symmetry": "A2g", "relative_intensity": null, "raman_active": false, "kinetic_energy": "B 72%, O 28%", "motion": "bends B₃O₆ groups"}, {"frequency_cm-1": 772, "symmetry": "A1g", "relative_intensity": null, "raman_active": true, "kinetic_energy": "O 100%"}, {"frequency_cm-1": 772, "symmetry": "A1u", "relative_intensity": null, "raman_active": false, "kinetic_energy": "O 100%"}, {"frequency_cm-1": 956, "symmetry": "Eu (⊥ c)", "relative_intensity": 2, "raman_active": false, "kinetic_energy": "O 85%, B 15%", "motion": "stretches B–O"}, {"frequency_cm-1": 962, "symmetry": "Eg", "relative_intensity": null, "raman_active": true, "kinetic_energy": "O 85%", "motion": "stretches B–O"}, {"frequency_cm-1": 1078, "symmetry": "A2g", "relative_intensity": null, "raman_active": false, "kinetic_energy": "B 51%, O 49%", "motion": "stretches B–O antisymmetrically"}, {"frequency_cm-1": 1078, "symmetry": "A2u (∥ c)", "relative_intensity": 0, "raman_active": false, "kinetic_energy": "B 51%, O 49%", "motion": "stretches B–O antisymmetrically"}, {"frequency_cm-1": 1204, "symmetry": "Eg", "relative_intensity": null, "raman_active": true, "kinetic_energy": "B 66%, O 34%", "motion": "stretches B–O"}, {"frequency_cm-1": 1226, "symmetry": "Eu (⊥ c)", "relative_intensity": 88, "raman_active": false, "kinetic_energy": "B 67%, O 33%", "motion": "stretches B–O"}, {"frequency_cm-1": 1427, "symmetry": "Eu (⊥ c)", "relative_intensity": 100, "raman_active": false, "kinetic_energy": "B 70%, O 30%", "motion": "stretches B–O"}, {"frequency_cm-1": 1440, "symmetry": "Eg", "relative_intensity": null, "raman_active": true, "kinetic_energy": "B 71%, O 29%", "motion": "stretches B–O"}, {"frequency_cm-1": 1538, "symmetry": "A1u", "relative_intensity": null, "raman_active": false, "kinetic_energy": "B 73%, O 27%", "motion": "stretches B–O"}, {"frequency_cm-1": 1548, "symmetry": "A1g", "relative_intensity": null, "raman_active": true, "kinetic_energy": "B 73%, O 27%", "motion": "stretches B–O"}]}, "structure": {"cell": {"a": 12.755, "c": 7.241}, "sites": [["K", "18e", 0.4391, 0, 0.25], ["B", "18e", 0.1132, 0, 0.25], ["O", "18e", 0.2163, 0, 0.25], ["O", "18e", 0.8917, 0, 0.25]], "relaxed_in": "r²SCAN", "starting_structure": "a measured one from the Crystallography Open Database"}, "ground_state": {"method": "r²SCAN", "program": "dft", "energy_above_hull_meV_per_atom": 0, "magnetic_order": "none"}, "notes_on_the_results": {"notes": ["The second strongest line, at 1226 cm⁻¹, is 88% as strong as the strongest, so a small error could make them change places.", "The Born charges, as means over directions and each element's atoms, are 1.18 for K, 1.90 for B and −1.54 for O. A line's dipole needn't follow from the mean Born charges, since their principal values run from 0.61 to 2.91 for B and from −2.54 to −0.62 for O."]}, "run_times": {"this_property": ["r²SCAN DFPT Γ-point phonons, permittivity and Born charges with their ground state (24 atoms, 28 k-points, further k-points of its own for the field's response): 2.1 min on 4 vCPUs (Intel Xeon 6975P-C)."]}}